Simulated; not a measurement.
{"formula": "AgAl3As2Se2", "space_group": "P-4m2", "property": "lattice thermal conductivity", "of": {"temperature_K": 600}, "method": {"name": "the phonons' Boltzmann equation with three-phonon, four-phonon and isotope scattering, and wave-like tunnelling between branches, on forces from r²SCAN", "program": "The DFT code, phono3py 4.13 and FourPhonon 1.3, with our own scripts for the force constants", "known_error": "In our test of r²SCAN near 300 K on 7 crystals with such strongly damped phonons, it was typically a factor of 1.4 from the measured value, and mostly too low."}, "notes": ["The crystal is taken as perfectly ordered, and any mixing of its elements on one kind of site, as in a solid solution, would usually lower the conductivity, and greatly if their masses differ widely.", "The conductivity is a mean over directions, for the perfect lattice as it is at 0 K, whether or not that survives to this temperature.", "The force constants were fitted to the forces in 140 randomly displaced supercells, with Born charges found by perturbation theory with r²SCAN.", "The strongest bonds set the cubic forces' share, which says little of a loosely held atom.", "The carriers' medians are weighted by the heat that each mode carries, and that of the free path needn't be the product of the other two. These medians follow whichever modes still carry the heat, so more scattering can raise them.", "The carriers' speed along a direction is only its part that way, and the figures that name no direction are of the mean.", "Branches are counted from the lowest at each wavevector.", "The phonons' mesh has 1,445 wavevectors, and a listed mode's share of the heat is that of all its equivalent wavevectors together. The modes nearest Γ also stand for the longer waves that the mesh misses, so their shares, and those of the lowest frequencies, depend on the mesh. The four-phonon rates are sampled at random, so the lifetime and share of a mode that is scattered mostly that way can be far off.", "Tunnelling between branches is in the conductivity, and is left out of the shares of the heat and of the medians.", "The grains' walls are taken to scatter every phonon. The values by axis within one grain have the bulk crystal's tunnelling.", "Wavevectors q are in the reciprocal axes of the conventional cell.", "The remaining notes are on the crystal's structure and ground state.", "r²SCAN puts Cu's and Ag's filled d levels too high, so such a compound's gap is typically 0.6 to 1.1 eV too narrow, and can close."], "caution": "Some of these results are doubtful; see the notes after them.", "structure": {"cell": {"a": 3.989, "c": 11.963}, "sites": [["Ag", "1a", 0, 0, 0], ["Al", "1d", 0, 0, 0.5], ["Al", "2f", 0.5, 0.5, 0.2622], ["As", "2g", 0, 0.5, 0.3806], ["Se", "2g", 0, 0.5, 0.8536]], "relaxed_in": "r²SCAN", "starting_structure": "a calculated one, made by putting other elements into a structure from the Materials Project or the Crystallography Open Database and relaxing it with the learned potential PET-OMat"}, "values": {"conductivity_W_per_m_K": 1.2, "conductivity_by_axis_W_per_m_K": {"a": 1.6, "b": 1.6, "c": 0.45}, "isotopically_pure_conductivity_W_per_m_K": 1.2, "conductivity_in_100_nm_grains_W_per_m_K": 1.1, "conductivity_by_axis_within_one_100_nm_grain_W_per_m_K": {"a": 1.5, "b": 1.5, "c": 0.39}, "frequency_below_which_heat_is_carried_in_100_nm_grains_cm-1": {"50%": 90, "90%": 355}, "percent_of_heat_by_the_lowest_three_branches_in_100_nm_grains": 18, "lattice_thermal_diffusivity_mm2_per_s": 0.73, "isochoric_heat_capacity_MJ_per_m3_K": 1.7, "heat_carriers": {"median_free_path_nm": 4.9, "median_speed_km_per_s": 1.9, "median_lifetime_ps": 2.6, "percent_of_heat_capacity_that_carries_half_the_heat": 4.1}, "heat_carriers_along_the_best_direction": {"median_speed_km_per_s": 1.6, "median_lifetime_ps": 2.5, "percent_of_heat_capacity_that_carries_half_the_heat": 2.7}, "heat_carriers_along_the_worst_direction": {"median_speed_km_per_s": 1.6, "median_lifetime_ps": 7.7, "percent_of_heat_capacity_that_carries_half_the_heat": 0.07}, "frequency_below_which_heat_is_carried_cm-1": {"50%": 84, "90%": 345}, "percent_of_heat_by_frequency_cm-1": {"0 to 50": 26, "50 to 100": 39, "100 to 150": 18, "150 to 200": 4, "200 to 250": 1, "250 to 300": 0, "300 to 350": 3, "350 to 400": 9}, "percent_of_heat_by_branch": {"1": 8, "2": 9, "3": 7, "4": 19, "5": 15, "6": 10, "7 to 24": 31}, "modes_that_carry_the_most_heat": [{"branch": 2, "at": "q = (1/17, 0, 0)", "equivalent_wavevectors": 4, "frequency_cm-1": 13, "speed_km_per_s": 2.6, "lifetime_ps": 60, "percent_of_heat": 4.0}, {"branch": 1, "at": "q = (1/17, 0, 0)", "equivalent_wavevectors": 4, "frequency_cm-1": 10, "speed_km_per_s": 1.9, "lifetime_ps": 100, "percent_of_heat": 3.8}, {"branch": 1, "at": "q = (1/17, 0, 1/5)", "equivalent_wavevectors": 8, "frequency_cm-1": 16, "speed_km_per_s": 1.9, "lifetime_ps": 24, "percent_of_heat": 1.6}, {"branch": 2, "at": "q = (1/17, 0, 1/5)", "equivalent_wavevectors": 8, "frequency_cm-1": 18, "speed_km_per_s": 2.1, "lifetime_ps": 16, "percent_of_heat": 1.3}, {"branch": 3, "at": "q = (1/17, 0, 0)", "equivalent_wavevectors": 4, "frequency_cm-1": 24, "speed_km_per_s": 3.8, "lifetime_ps": 7.9, "percent_of_heat": 1.1}, {"branch": 3, "at": "q = (0, 0, 1/5)", "equivalent_wavevectors": 2, "frequency_cm-1": 26, "speed_km_per_s": 4.6, "lifetime_ps": 7.9, "percent_of_heat": 1.0}, {"branch": 5, "at": "q = (7/17, 1/17, 1/5)", "equivalent_wavevectors": 16, "frequency_cm-1": 81, "speed_km_per_s": 2.1, "lifetime_ps": 7.5, "percent_of_heat": 0.8}, {"branch": 4, "at": "q = (5/17, 1/17, 1/5)", "equivalent_wavevectors": 16, "frequency_cm-1": 62, "speed_km_per_s": 2.4, "lifetime_ps": 5.7, "percent_of_heat": 0.8}], "heat_capacity_weighted_anharmonic_linewidth_percent_of_frequency": 6.0, "cubic_forces_at_classical_thermal_displacements_percent_of_harmonic": 26, "four_phonon_percent_of_heat_carrying_phonons_scattering": 33, "tunnelling_percent_of_conductivity": 15}, "ground_state": {"method": "r²SCAN", "program": "dft", "energy_above_hull_meV_per_atom": 18, "magnetic_order": "none"}, "notes_on_the_results": {"notes": ["The conductivity would be 52% higher without four-phonon scattering, and 1% lower in the relaxation-time approximation.", "Our own correction for the longest sound waves, which phono3py's mesh samples poorly, gives 5% of the conductivity.", "Tunnelling isn't calculated again for the mean values without four-phonon scattering, with one isotope of each element and in grains, but is held at 0.19 W/(m K).", "By the fitted force constants, the lowest optical mode at Γ is 38 cm⁻¹, moving the atoms mostly perpendicular to c, with 53% of its kinetic energy on Ag, 24% on Se and 13% on As; and the lowest mode of the waves that double the cell, at Z, is 24 cm⁻¹, moving the atoms mostly perpendicular to c, with 47% of its kinetic energy on Ag, 26% on Se and 18% on As. Under 40 cm⁻¹ the fit can be off by tens of cm⁻¹, and can hide a weak instability.", "At 600 K its phonons are strongly damped. Heat then also shifts their frequencies, which is left out, and can change the value by a third or more.", "A separate calculation of its harmonic spectrum, by frozen waves, found no imaginary mode at its own wavevectors."]}, "run_times": {"this_property": ["Drawing of randomly displaced supercells: 1 s on 4 vCPUs (AMD EPYC).", "r²SCAN single point, 88 runs: from 9 s (40 atoms, 8 k-points) to 26 s (40 atoms, 18 k-points) on 16 vCPUs (AMD EPYC), summing to 22 min.", "r²SCAN single point, 56 runs: from 22 s (24 atoms, 12 k-points) to 35 s (32 atoms, 9 k-points) on 4 vCPUs (AMD EPYC), summing to 26 min.", "r²SCAN DFPT permittivity and Born charges with their ground state (8 atoms, 100 k-points, further k-points of its own for the field's response): 1.7 min on 4 vCPUs (Intel Xeon).", "phono3py and FourPhonon, phonon Boltzmann transport with three-phonon scattering and randomly sampled four-phonon processes, after a fit of force constants to given forces (8 atoms, 1,445 three-phonon q-points): 4.3 min on 16 vCPUs (Intel Xeon).", "Together these used 8.8 vCPU-hours."]}}